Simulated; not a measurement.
{"material": "amorphous SiO₂/largely crystalline HfO₂ with an oxide layer of 50% Ba and 50% Dy", "family": "dipole layers between amorphous silica and largely crystalline hafnia", "design": {"dopant": "Dy", "codopant": "Ba", "share": 50}, "added_cations_1e14_per_cm2": {"Ba": 3.63, "Dy": 3.63}, "method": "Learned potentials made this structure. NEP89 quenched the two films, and PET-MAD relaxed them, and then, with every mass set to 25 u, melted the middle of the stack at 5000 K, held it at 3200 K for 4.5 ps, cooled it to 1400 K in 9 ps and then to 100 K, and relaxed it. r²SCAN in our DFT code at 500 eV (PAW, Γ point, dipole correction) then relaxed it for up to 12 steps, towards 0.12 eV/Å. Atoms tagged 0 stayed where the potentials put them, and those tagged 2 moved as one body. The undoped stacks' and crystalline oxides' values were calculated beforehand in our DFT code, with the same PAW files. A threshold shift is the vacuum step of a blank, which is the same stack with a layer of HfO₂, less this stack's. The learned potential is poor for open 4f shells, so it melted Y in place of Dy, and only the DFT relaxation tells the two apart. There Dy is trivalent, with its 4f electrons held in the core, so their levels are left out of the gap.", "check_against_measurements": "This method missed its check: for six elements, differences between mean shifts were 0.32 V off, where 0.25 was allowed and predicting no change gives 0.44. That supports a large change's direction, and not its size. The other quantities are unchecked. No measured shift was compared for Ba. Measured with Dy alone, in other stacks: about −0.25 V from a 1 nm cap, of which an unknown share reached the interface (Van Elshocht et al., Journal of Vacuum Science and Technology B 27, 209, 2009).", "limits": "There is no silicon channel, gate metal or fixed charge, and the layer was put at the interface by hand. The potentials have no explicit long-range electrostatics. PET-MAD's energies favour large dipoles more than r²SCAN's do, so it probably exaggerates differences between layers. The slab's free faces can set its gap. The melt's height is fixed by an assumed volume for each oxide, which the added thickness mostly repeats.", "note": "This is one small glass. Its step scatters from glass to glass by 0.6 to 1.2 V, depending on the layer, so only the mean of many is a prediction. A state's shares are as our DFT code divides it among the atoms, and another division would give other shares.", "caution": "Some of these results are doubtful; see the notes after them.", "zero_of_the_shifts": "The blank only adds HfO₂ to HfO₂, which should shift nothing, yet its vacuum step lies 0.26 ± 0.05 V from that of the stack with no layer, for an unknown cause. So the zero of these shifts is unsure by about that much, and those from the blank were mostly more negative than the measured ones.", "threshold_shift_of_all_cells_V": {"mean": -0.98, "standard_error": 0.08, "cells": 128, "mean_from_the_stack_with_no_layer": -0.715}, "r2SCAN": {"vacuum_step_hafnia_less_silica_eV": -0.869, "slab_gap_eV": 4.386, "highest_filled_state_shares": {"O": 0.95, "Si": 0.0, "Hf": 0.04, "Ba": 0.0, "Dy": 0.01}, "lowest_empty_state_shares": {"O": 0.57, "Si": 0.05, "Hf": 0.28, "Ba": 0.06, "Dy": 0.05}, "threshold_shift_V": -0.421, "largest_force_left_eV_per_angstrom": 0.102, "dopants": {"Ba": {"effective_coordination_number": 4.93, "oxygen_bond_angstrom": 2.657, "share_of_its_oxygens_on_Si": 0.44, "share_of_its_oxygens_on_Hf": 0.56}, "Dy": {"effective_coordination_number": 5.55, "oxygen_bond_angstrom": 2.268, "share_of_its_oxygens_on_Si": 0.37, "share_of_its_oxygens_on_Hf": 0.68}}, "Si_O_Si_bridges": 43, "oxygens_on_one_Si": 10, "O_O_bonds": 0}, "structure_from_the_learned_potentials": {"cell_angstrom": [10.5, 10.5, 30.0], "elements": "O Si O Si O O O Si Si Si Si O O O O O O O Si O O O O O O O O Si Si O O O Si Si Si Si O O O O O Si O Si Si O O Si O O O Si Si Si O O Si O O O O O O O O O O Si Si O O Si O O O Hf Hf O O O O Hf Hf O O Hf O O O Hf Hf O Hf O O O O O O Hf Hf Hf O Hf Hf O O O O O O O O O Hf Hf Hf O O O O Hf Hf O O O Hf O O Hf O Hf Hf O Hf O O O O Hf O O O O O O Ba Ba Dy Dy Ba O O Ba O Dy O O O O Dy O", "tags": "000111001000100001110011001000101100001100001110000111111100111110111110122111221122221221111121112222111211111111122221222222111121212122122222111111111111111111", "positions_angstrom": [[5.39, 8.342, 6.115], [2.246, 3.444, 6.199], [2.34, 6.485, 8.183], [3.505, 8.948, 11.256], [9.153, 5.148, 11.051], [6.256, 9.321, 13.907], [1.194, 2.421, 5.481], [0.856, 8.887, 6.697], [7.757, 4.486, 10.374], [4.861, 2.137, 6.813], [2.404, 6.354, 6.554], [0.125, 1.775, 7.806], [9.404, 9.642, 10.884], [1.341, 10.381, 6.26], [5.27, 7.155, 8.43], [6.27, 3.005, 6.825], [5.158, 4.375, 8.674], [3.27, 3.879, 10.14], [2.074, 1.282, 11.441], [4.114, 4.926, 12.4], [3.773, 2.955, 5.906], [7.704, 4.504, 8.709], [7.046, 0.791, 15.524], [6.537, 4.326, 13.567], [3.962, 6.274, 6.185], [1.108, 8.76, 8.295], [2.502, 8.072, 10.32], [6.443, 4.4, 7.678], [5.823, 9.786, 6.728], [7.312, 9.922, 6.14], [7.183, 0.482, 10.296], [1.628, 7.661, 5.959], [5.739, 5.299, 12.585], [6.768, 1.71, 11.224], [0.986, 2.712, 8.786], [5.941, 8.342, 9.286], [6.418, 5.698, 6.686], [5.719, 9.681, 8.357], [3.112, 0.068, 11.174], [0.098, 9.427, 13.961], [4.353, 1.982, 8.364], [0.433, 1.247, 6.303], [5.031, 0.62, 6.255], [8.786, 10.09, 6.692], [0.596, 0.456, 13.894], [5.005, 8.638, 10.618], [2.109, 0.349, 14.521], [1.553, 7.498, 9.196], [9.752, 8.802, 6.429], [9.444, 0.815, 5.84], [1.853, 4.984, 5.864], [2.899, 4.091, 11.695], [0.222, 5.117, 10.482], [5.716, 7.84, 14.461], [0.767, 0.951, 12.333], [2.73, 2.58, 12.266], [6.222, 0.484, 14.173], [5.391, 2.431, 10.711], [0.121, 3.906, 9.433], [8.699, 10.322, 8.308], [7.494, 8.362, 9.713], [6.526, 5.28, 11.099], [5.888, 6.844, 13.151], [0.386, 6.607, 9.902], [1.564, 1.804, 9.988], [2.088, 3.343, 7.798], [1.363, 4.795, 11.641], [8.293, 9.863, 9.801], [4.539, 3.125, 9.492], [7.849, 2.962, 11.005], [6.867, 1.224, 12.789], [5.295, 6.881, 6.828], [0.666, 3.157, 18.583], [7.766, 0.561, 24.515], [7.437, 9.311, 22.702], [7.659, 3.342, 19.317], [9.853, 9.541, 20.16], [1.157, 7.358, 20.81], [10.206, 0.566, 24.464], [4.909, 9.318, 22.505], [3.204, 9.559, 19.932], [3.376, 1.488, 15.719], [1.075, 4.061, 22.99], [2.514, 4.06, 24.517], [4.956, 7.566, 24.464], [8.911, 5.811, 24.09], [6.198, 3.945, 20.821], [7.765, 4.061, 24.519], [2.188, 2.311, 22.702], [0.231, 2.42, 20.388], [0.641, 5.571, 16.501], [3.8, 4.212, 19.778], [4.696, 2.345, 20.335], [5.818, 9.008, 18.404], [2.515, 0.56, 24.516], [4.193, 0.344, 17.073], [5.733, 0.52, 20.763], [8.5, 10.071, 18.844], [7.438, 2.312, 22.703], [3.66, 5.81, 24.091], [3.661, 9.31, 24.09], [6.325, 4.063, 22.992], [10.182, 1.567, 14.635], [10.094, 5.998, 20.404], [1.954, 7.521, 18.95], [2.187, 9.311, 22.702], [5.917, 2.309, 18.777], [2.715, 8.567, 17.318], [8.835, 2.116, 20.198], [0.192, 6.478, 18.392], [4.009, 3.164, 16.662], [2.521, 5.74, 17.748], [3.913, 7.177, 19.523], [0.781, 4.26, 20.94], [5.155, 5.73, 20.181], [1.074, 0.561, 22.991], [8.911, 2.312, 24.092], [10.206, 4.066, 24.461], [10.16, 2.318, 22.506], [0.766, 9.283, 18.784], [7.766, 7.561, 24.516], [1.075, 7.561, 22.988], [8.911, 9.311, 24.091], [2.515, 7.56, 24.514], [10.159, 9.32, 22.505], [10.159, 5.82, 22.505], [5.064, 9.128, 20.31], [9.074, 7.721, 20.39], [6.122, 7.468, 20.888], [2.645, 3.668, 18.052], [2.188, 5.81, 22.702], [2.535, 10.481, 18.288], [6.325, 7.561, 22.99], [3.04, 1.818, 19.312], [6.324, 0.561, 22.99], [5.937, 5.728, 18.34], [7.438, 5.81, 22.704], [10.206, 7.566, 24.461], [8.141, 2.551, 17.533], [3.66, 2.31, 24.092], [4.91, 2.317, 22.508], [4.955, 4.065, 24.463], [4.956, 0.563, 24.462], [4.909, 5.82, 22.507], [9.474, 4.561, 15.951], [1.674, 1.253, 16.988], [9.13, 3.541, 13.44], [8.064, 7.391, 18.014], [10.234, 2.477, 16.669], [6.761, 0.519, 17.715], [8.81, 8.217, 12.677], [3.244, 8.475, 12.743], [6.586, 7.305, 15.738], [6.376, 4.079, 16.114], [0.951, 6.808, 15.091], [2.194, 8.51, 14.606], [0.724, 0.55, 20.839], [4.757, 1.115, 14.327], [1.519, 3.821, 16.218], [8.594, 5.062, 19.482], [4.674, 7.431, 17.287], [4.247, 7.839, 15.131]]}, "structure_after_r2SCAN": {"cell_angstrom": [10.5, 10.5, 30.0], "elements": "O Si O Si O O O Si Si Si Si O O O O O O O Si O O O O O O O O Si Si O O O Si Si Si Si O O O O O Si O Si Si O O Si O O O Si Si Si O O Si O O O O O O O O O O Si Si O O Si O O O Hf Hf O O O O Hf Hf O O Hf O O O Hf Hf O Hf O O O O O O Hf Hf Hf O Hf Hf O O O O O O O O O Hf Hf Hf O O O O Hf Hf O O O Hf O O Hf O Hf Hf O Hf O O O O Hf O O O O O O Ba Ba Dy Dy Ba O O Ba O Dy O O O O Dy O", "tags": "000111001000100001110011001000101100001100001110000111111100111110111110122111221122221221111121112222111211111111122221222222111121212122122222111111111111111111", "positions_angstrom": [[5.39, 8.342, 6.115], [2.246, 3.444, 6.199], [2.34, 6.485, 8.183], [3.528, 8.939, 11.231], [9.16, 5.122, 11.053], [6.338, 9.234, 13.692], [1.194, 2.421, 5.481], [0.856, 8.887, 6.697], [7.781, 4.446, 10.348], [4.861, 2.137, 6.813], [2.404, 6.354, 6.554], [0.125, 1.775, 7.806], [9.429, 9.571, 10.858], [1.341, 10.381, 6.26], [5.27, 7.155, 8.43], [6.27, 3.005, 6.825], [5.158, 4.375, 8.674], [3.276, 3.838, 10.144], [2.081, 1.232, 11.401], [4.133, 4.855, 12.393], [3.773, 2.955, 5.906], [7.704, 4.504, 8.709], [7.068, 0.655, 15.384], [6.595, 4.226, 13.444], [3.962, 6.274, 6.185], [1.108, 8.76, 8.295], [2.52, 8.071, 10.295], [6.443, 4.4, 7.678], [5.823, 9.786, 6.728], [7.312, 9.922, 6.14], [7.191, 0.427, 10.26], [1.628, 7.661, 5.959], [5.768, 5.211, 12.505], [6.803, 1.675, 11.16], [0.986, 2.712, 8.786], [5.941, 8.342, 9.286], [6.418, 5.698, 6.686], [5.719, 9.681, 8.357], [3.152, 0.056, 11.122], [0.152, 9.21, 13.816], [4.353, 1.982, 8.364], [0.433, 1.247, 6.303], [5.031, 0.62, 6.255], [8.786, 10.09, 6.692], [0.605, 0.248, 13.767], [5.027, 8.634, 10.613], [2.122, 0.178, 14.372], [1.553, 7.498, 9.196], [9.752, 8.802, 6.429], [9.444, 0.815, 5.84], [1.853, 4.984, 5.864], [2.9, 4.045, 11.695], [0.233, 5.108, 10.489], [5.807, 7.768, 14.276], [0.761, 0.844, 12.24], [2.697, 2.533, 12.26], [6.276, 0.373, 14.018], [5.422, 2.412, 10.69], [0.121, 3.906, 9.433], [8.699, 10.322, 8.308], [7.503, 8.328, 9.672], [6.512, 5.199, 11.011], [5.964, 6.764, 12.985], [0.39, 6.602, 9.914], [1.57, 1.794, 9.966], [2.088, 3.343, 7.798], [1.376, 4.774, 11.631], [8.312, 9.816, 9.792], [4.556, 3.116, 9.49], [7.901, 2.902, 10.901], [6.962, 1.214, 12.72], [5.295, 6.881, 6.828], [0.735, 3.035, 18.346], [7.85, 0.391, 24.243], [7.522, 9.141, 22.43], [7.753, 3.174, 19.103], [9.969, 9.333, 19.934], [1.235, 7.194, 20.53], [10.291, 0.396, 24.192], [4.994, 9.147, 22.233], [3.294, 9.373, 19.667], [3.416, 1.33, 15.507], [1.16, 3.891, 22.718], [2.599, 3.89, 24.245], [5.041, 7.396, 24.192], [8.996, 5.641, 23.818], [6.282, 3.785, 20.559], [7.85, 3.891, 24.247], [2.273, 2.141, 22.431], [0.334, 2.245, 20.134], [0.724, 5.358, 16.241], [3.894, 4.042, 19.514], [4.774, 2.188, 20.081], [5.928, 8.864, 18.175], [2.6, 0.39, 24.244], [4.213, 0.159, 16.843], [5.825, 0.355, 20.472], [8.622, 9.908, 18.629], [7.522, 2.142, 22.431], [3.745, 5.64, 23.82], [3.746, 9.139, 23.818], [6.41, 3.892, 22.72], [10.152, 1.304, 14.53], [10.178, 5.809, 20.134], [2.029, 7.322, 18.662], [2.272, 9.141, 22.43], [5.993, 2.169, 18.523], [2.768, 8.383, 17.04], [8.938, 1.959, 19.964], [0.266, 6.281, 18.121], [4.09, 2.984, 16.448], [2.589, 5.546, 17.49], [3.993, 7.004, 19.251], [0.868, 4.089, 20.676], [5.237, 5.572, 19.913], [1.159, 0.391, 22.719], [8.996, 2.142, 23.82], [10.291, 3.896, 24.189], [10.245, 2.148, 22.234], [0.836, 9.081, 18.509], [7.851, 7.391, 24.244], [1.16, 7.391, 22.716], [8.996, 9.141, 23.819], [2.6, 7.39, 24.243], [10.244, 9.15, 22.233], [10.244, 5.65, 22.233], [5.147, 8.961, 20.066], [9.159, 7.53, 20.13], [6.203, 7.299, 20.619], [2.722, 3.486, 17.818], [2.272, 5.64, 22.43], [2.58, 10.314, 18.071], [6.41, 7.391, 22.719], [3.102, 1.656, 19.098], [6.409, 0.39, 22.718], [6.019, 5.603, 18.077], [7.523, 5.64, 22.432], [10.291, 7.396, 24.189], [8.223, 2.387, 17.329], [3.745, 2.14, 23.82], [4.995, 2.147, 22.236], [5.04, 3.895, 24.191], [5.041, 0.393, 24.191], [4.994, 5.65, 22.235], [9.542, 4.37, 15.718], [1.734, 1.123, 16.81], [9.156, 3.264, 13.297], [8.192, 7.266, 17.74], [10.294, 2.315, 16.479], [6.874, 0.362, 17.559], [8.916, 7.956, 12.549], [3.277, 8.44, 12.698], [6.712, 7.251, 15.526], [6.441, 3.916, 15.973], [0.99, 6.609, 14.833], [2.249, 8.349, 14.563], [0.834, 0.368, 20.552], [4.788, 0.959, 14.106], [1.605, 3.615, 15.935], [8.67, 4.895, 19.212], [4.806, 7.316, 17.072], [4.346, 7.712, 14.948]]}, "notes_on_the_results": {"known_limit": "Where our DFT code holds a lanthanide's 4f shell in the core, it uses pslibrary's PAW files with an added f projector. That projector was set by agreement with VASP, so a repeat in VASP isn't wholly independent. "}, "run_times": ["melt and quench of 2 cells with the learned potential PET-MAD, 64 runs (162 atoms): 2,044 to 5,319 s each on 4 vCPUs (AMD EPYC, Intel Xeon).", "r²SCAN relaxation in our DFT code, 128 runs (162 atoms): 120 to 1,355 s each on 16 vCPUs (AMD EPYC, Intel Xeon).", "HSE06 single point in our DFT code, 4 runs (162 atoms): 487 to 841 s each on 16 vCPUs (AMD EPYC)."]}